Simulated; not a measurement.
{"formula": "NiPd3Sn6", "space_group": "P2_1/c", "property": "electric field gradients and quadrupole couplings", "method": {"name": "r²SCAN", "program": "our DFT code", "known_error": "In our tests on 74 crystals, 83 quadrupole couplings of various elements lay typically 10% from the measured ones, and within 25% four times in five, though small ones can be far off."}, "notes": ["The gradients are for atoms at rest. Vzz is the tensor's principal value of largest size. A coupling is the size of eQVzz/h, for the isotope's tabulated quadrupole moment Q (Stone, IAEA, INDC(NDS)-0833, 2021). A site's number counts its element's sites in the structure's order.", "Spin–orbit coupling is left out, which can move the gradients at and beside Sn. In our tests it moved some heavy elements' by next to nothing, and Bi's in Bi₂Se₃ by over half.", "The gradient at Ni is less sure than the known error says. In our repeats of gradients over 0.3 × 10²¹ V/m² that passed our other checks, our DFT code's and VASP's sizes differed by over a quarter at 17 of 48 sites of Ni and 12 of 44 of Ir, against 4% of all others."], "caution": "Some of these results are doubtful; see the notes after them.", "structure": {"cell": {"a": 7.089, "b": 6.534, "c": 10.842, "beta": 124.56}, "sites": [["Ni", "2a", 0, 0, 0], ["Pd", "2d", 0.5, 0, 0.5], ["Pd", "4e", 0.2891, 0.1669, 0.763], ["Sn", "4e", 0.0749, 0.5214, 0.7546], ["Sn", "4e", 0.2436, 0.6698, 0.0912], ["Sn", "4e", 0.3877, 0.1421, 0.0672]], "relaxed_in": "r²SCAN", "starting_structure": "a calculated one from the Alexandria database"}, "values": {"sites": {"Ni": {"Vzz_1e21_V_per_m2": -0.61, "asymmetry": 0.86, "Vzz_axis": "at 65° to its shortest bond (to Sn)", "isotope": "61Ni", "quadrupole_coupling_size_MHz": 2.38, "highest_NQR_line_MHz": 1.33}, "Pd1": {"Vzz_1e21_V_per_m2": 3.05, "asymmetry": 0.33, "isotope": "105Pd", "quadrupole_coupling_size_MHz": 48.6, "highest_NQR_line_MHz": 14.3}, "Pd2": {"Vzz_1e21_V_per_m2": 2.18, "asymmetry": 0.75, "isotope": "105Pd", "quadrupole_coupling_size_MHz": 34.9, "highest_NQR_line_MHz": 9.61}, "Sn1": {"Vzz_1e21_V_per_m2": 19.8, "asymmetry": 0.21}, "Sn2": {"Vzz_1e21_V_per_m2": -16.9, "asymmetry": 0.99}, "Sn3": {"Vzz_1e21_V_per_m2": -11.5, "asymmetry": 0.47}}}, "ground_state": {"method": "r²SCAN", "program": "our DFT code", "energy_above_hull_meV_per_atom": 82, "magnetic_order": "none"}, "notes_on_the_results": {"notes": ["At Ni, a coarser mesh of k-points changes the gradient by 24%.", "By Löwdin's projections, Ni's d orbitals hold 8.95 electrons, and dxy + dx²−y² − (dxz + dyz)/2 − dz² is +0.02, with z along the axis of Vzz. These counts move charge from anions to cations, so they compare only between sites with like neighbours, and to about 0.03 electron. A positive imbalance makes Vzz more positive, but uneven p orbitals, which aren't counted, often outweigh it.", "The gradient at Pd1 and Pd2 is what is left of large parts that cancel. In our repeats of gradients over 0.3 × 10²¹ V/m² that passed our other checks, our DFT code's and VASP's sizes differed by over a quarter at 3 of 36 sites of Pd and 12 of 55 of Pt.", "At Pd1, Pd2, Sn1, Sn2 and Sn3, a coarser mesh of k-points may change the gradient by up to a quarter, or by 0.04 × 10²¹ V/m² where it is small.", "Where the asymmetry is near 1, Vzz's sign and axis say little."]}, "run_times": {"this_property": ["Our DFT code, r²SCAN single point with electric field gradients, 2 runs (20 atoms): 51 s (200 k-points) and 76 s (450 k-points) on 16 vCPUs (Intel Xeon).", "Our DFT code, r²SCAN single point (20 atoms, 200 k-points): 23 s on 16 vCPUs (AMD EPYC).", "Together these used 40 vCPU-minutes."]}}